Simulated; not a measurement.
{"formula": "Hf3FeAl3Ge2", "space_group": "P-62m", "property": "magnetic ground state among collinear orders", "method": {"name": "r²SCAN", "program": "dft", "known_error": "On metals of V to Ni other than oxides and halides in our tests, it told rightly whether a magnet has a net moment or is an antiferromagnet in 82 of 96, made strong magnets' net moments 14% too large on average, and gave moments to 13 of 22 that have no magnetic order. Its competing phases and elements may have used any of our builds. Put on one zero, their energies agreed within 0.13 meV per atom in nine of ten, but about one magnetic run in fifty ended in another state."}, "notes": ["The moments are spins alone, and a site's is that within a sphere whose radius is about 0.4 of its atom's shortest bond.", "The values with spin–orbit coupling rest on a further run, with no atom moved and the spins started along c. All the others leave it out.", "r²SCAN puts the magnetic metals Cr, Fe and Co too low in energy beside many of their compounds, so one that has been made can seem unstable, most of all where that element is among its competing phases.", "Plain r²SCAN's moments in the antiferromagnetic metals that we tested were about right where the measured ones are large, but 1 to 2 μB too high where those are about 2 μB or less. Plain r²SCAN also gives moments, small or large, to many metals that have no magnetic order."], "caution": "Some of these results are doubtful; see the notes after them.", "structure": {"cell": {"a": 6.621, "c": 3.914}, "sites": [["Hf", "3f", 0.3933, 0, 0], ["Fe", "1a", 0, 0, 0], ["Al", "3g", 0.7675, 0, 0.5], ["Ge", "2d", "1/3", "2/3", 0.5]], "relaxed_in": "r²SCAN", "starting_structure": "a calculated one from the Alexandria database"}, "values": {"magnetic_order": "antiferromagnetic", "kind_of_order_is_decided_in_this_method": false, "net_moment_μB_per_formula_unit": 0.0, "site_moments_μB": {"Hf": [0.03, -0.03], "Fe": [0.89, -0.89]}, "with_spin_orbit": {"sizes_of_spin_moments_μB": {"Fe": 0.88}}, "without_it_on_the_same_k_points": {"sizes_of_spin_moments_μB": {"Fe": 0.91}}, "list_of_orders": [{"order": "parallel spins", "energy_meV_per_magnetic_atom": 0}, {"order": "the ground state's order (spins opposed in half of the Fe–Fe pairs at 3.92 Å and none at 6.62 Å)", "energy_meV_per_magnetic_atom": 2.8}, {"order": "spins opposed in none of the Fe–Fe pairs at 3.92 Å and 2/3 at 6.62 Å (1.1 μB on Fe)", "energy_meV_per_magnetic_atom": 8.4}, {"order": "spins opposed in all of the Fe–Fe pairs at 3.92 Å and 2/3 at 6.62 Å", "energy_meV_per_magnetic_atom": 16.4}]}, "ground_state": {"method": "r²SCAN", "program": "dft", "energy_above_hull_meV_per_atom": 38}, "notes_on_the_results": {"notes": ["By their coarse meshes of k-points, the list's energies can be several meV off.", "The magnetic order is undecided, since the lowest states are too close to rank with confidence. One of them has a net moment of 0.8 μB per formula unit, and the values are for another. Spins are opposed in half of the Fe–Fe pairs at 3.91 Å. The spins form (001) layers 3.9 Å apart, two up and two down.", "This is the lowest state found from ten collinear starts. The list's distances and energies, per Fe, are from rougher runs with fewer k-points, on the structure relaxed from parallel spins. With the two compared states relaxed and with the full k-points, this state lies 2.8 meV per Fe below parallel spins. The list leaves out further states, from +23 up."]}}